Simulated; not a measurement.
{"formula": "Mg4Ag3Ga2", "space_group": "C2/m", "property": "Bader charges", "method": {"name": "r²SCAN, with Bader's analysis of the density", "program": "our DFT code", "known_error": "In our tests on over 100 crystals, our DFT code's and VASP's mean charges of an element differed by 0.01 e in the median, and by about 0.3 e at most, in perchlorates, where our DFT code's match a calculation with all the electrons."}, "notes": ["Sites are numbered by element in the order of the structure's list, and are given only where an element's atoms differ by 0.05 e or more.", "A Bader charge is not an oxidation state: in a salt it's usually smaller, and in an alloy it also counts how the atoms share the space.", "Our own script averages the atoms' charges, and gives any maximum of the density on a bond between two like atoms of a non-metal or metalloid to those atoms.", "Electrons between the atoms, as in an electride, count as an atom's unless the density has a maximum there."], "structure": {"cell": {"a": 8.891, "b": 4.342, "c": 8.602, "beta": 101.87}, "sites": [["Mg", "4i", 0.0169, 0, 0.3312], ["Mg", "4i", 0.34, 0, 0.1108], ["Ag", "2a", 0, 0, 0], ["Ag", "4i", 0.3394, 0, 0.4487], ["Ga", "4i", 0.3154, 0, 0.7681]], "relaxed_in": "r²SCAN", "starting_structure": "a calculated one from the Alexandria database"}, "values": {"mean_charges_e": {"Mg": 1.54, "Ag": -1.23, "Ga": -1.24}, "charges_of_unlike_sites_e": {"Ag1": -1.64, "Ag2": -1.02}, "mean_basin_volumes_Å3": {"Mg": 6.5, "Ag": 27.2, "Ga": 27.5}}, "ground_state": {"method": "r²SCAN", "program": "our DFT code", "energy_above_hull_meV_per_atom": 59, "magnetic_order": "none"}, "run_times": {"this_property": ["Our DFT code, r²SCAN single point with Bader charges (9 atoms, 576 k-points): 12 s on 16 vCPUs (AMD EPYC)."]}}